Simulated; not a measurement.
{"property": "migration barrier of a dopant or an impurity", "host": "ZrO2", "host_structure": "monoclinic", "guest": "Ga", "defect": "interstitial Ga", "charge": 3, "unpaired_electrons": 0, "choice_of_charge": "A rough first look in r²SCAN tried the charges +3 and +1. This one was taken as the lowest of those over part of the gap. It needn't be the stable one at a given Fermi level.", "definition": "The highest point of the lowest path that was found on which the guest can travel without end in at least one direction, counted from the defect's lowest form (a form is a relaxed local minimum), at a fixed charge and spin. As for diffusion in equilibrium, the path needn't pass through that form, though a guest that starts there has to get out of it first. The guest may take a host atom's site while that atom stays beside it (within 3.3 Å for the lowest form, unless the path has a lower one, and about 4.7 Å on the way, or 0.3 Å more in the larger cell). It leaves out the energy to form the defect, and any trapping at others.", "method": "Plane-wave PAW DFT in our DFT code, on the host's r²SCAN lattice, with the supercell fixed and all atoms free. Forms were relaxed from many starts and joined by climbing-image elastic bands, in r²SCAN at 420 eV, in 96 sites with one mean-value k-point. The search then went on from its low forms and hops in 240 sites with the Γ point. In all it took 97 relaxations and 63 bands in r²SCAN. r²SCAN's barrier is from single points on the deciding structures, at 520 eV with one mean-value k-point. HSE06's adds to each of those the change from r²SCAN to HSE06 in the 96-site cell, where both relaxed the forms and the bands. HSE06 had no search of its own. The barrier has no spin polarisation. Single points at 420 eV, with the searches' k-points, then tested the lowest form and the highest saddle against r²SCAN's triplet and, if that lay under 2.5 eV above, against a start with opposite spins. Warnings about magnetism can come from those. A charged cell has a uniform background, and no correction, which would nearly cancel in a barrier. There is no zero-point, thermal, spin–orbit or added dispersion term.", "known_errors": "Against measured barriers of interstitials, r²SCAN missed 13 in covalent semiconductors, mostly silicon, by 0.11 eV on average (at worst 0.75 too low); 5 of H, Li and He in TiO₂, SnO₂ and In₂O₃ by 0.42 eV on average (at worst 1.15 too low); and 10 loosely measured ones, most in nitrides, by 0.43 eV on average (at worst 1.15 too low). HSE06 did about as well. None was of a halogen or in HfO₂, ZrO₂ or Al₂O₃, and a measured barrier can include trapping or be along a harder direction. The search can miss a lower form or path. A second one, with other random starts and twice the effort, moved 3 of 97 barriers by over 0.1 eV. VASP, on the same structures, came within 0.02 eV of 18 r²SCAN barriers of closed-shell defects in hosts with a gap, on average, and 0.11 at worst.", "migration_barrier_eV": {"r2SCAN": 2.31, "HSE06": 2.28}, "r2SCAN_barrier_is_for_travel": "within the (1 0 0) plane", "directions": {"about": "These are r²SCAN's as relaxed, and those by extent count from form A. Directions and planes are in the conventional cell, and stand for their equivalents, which together may span more dimensions than one path does. All but the lowest had a lighter search, and so are upper bounds.", "r2SCAN_barriers_by_extent_of_travel_eV": {"within the (1 0 0) plane": 2.31, "in all three dimensions": 2.43}}, "path": {"about": "Structures and energies here are r²SCAN's as relaxed, before the final single points, and energies count from form A. A letter stands for all of a form's copies by symmetry, and a hop may be taken either way. Up to five of the lowest forms are listed, with those on the path. Other atoms than those named may lie well off their sites.", "forms": {"A": {"r2SCAN_energy_eV": 0.0, "is": "Ga between the sites. Nearest to the guest are 5 O at 1.86 to 1.97 Å."}, "B": {"r2SCAN_energy_eV": 1.11, "is": "Ga between the sites, with a displaced Zr atom 2.7 Å from it. Nearest to the guest are 4 O at 1.79 to 1.91 Å."}, "C": {"r2SCAN_energy_eV": 1.81, "is": "Ga between the sites. Nearest to the guest are 5 O at 1.87 to 1.99 Å."}, "D": {"r2SCAN_energy_eV": 2.09, "is": "Ga between the sites, with a displaced Zr atom 2.8 Å from it. Nearest to the guest are 5 O at 1.82 to 2.02 Å."}, "E": {"r2SCAN_energy_eV": 2.15, "is": "Ga between the sites. Nearest to the guest are 4 O at 1.81 to 1.93 Å."}}, "hops": [{"hop": 1, "between": ["A", "A"], "largest_moves": "Ga by 3.4 Å", "r2SCAN_energies_along_it_eV": [0.0, 0.3, 1.65, 2.31, 2.21, 1.43, 0.74, 0.47, 0.0], "is_the_highest": true}], "a_sequence_of_hops_that_repeats": [1], "at_the_highest_saddle": "Nearest to the guest are 4 O at 1.74 to 1.92 Å."}, "r2SCAN_as_relaxed_by_sites_in_the_supercell_eV": {"96": 2.4, "240": 2.31, "96, for the larger cell's form and saddle": 2.4}, "structures": {"about": "The cells are the host's r²SCAN ones. The atoms are those within 4.5 Å of the guest, in Å from it, as r²SCAN relaxed them. The saddle needn't lie beside the lowest form.", "space_group": "P2_1/c (14)", "conventional_cell_ang": [[5.154, 0.0, 0.0], [0.0, 5.226, 0.0], [-0.872, 0.0, 5.259]], "supercell_ang": [[-3.41, 10.451, -10.518], [3.41, 10.451, 10.518], [14.59, 0.0, 5.259]], "lowest_form": ["Ga 0.00 0.00 0.00", "O 0.86 -1.47 -0.74", "O 0.26 0.97 -1.58", "O 0.37 -0.60 1.79", "O -0.18 1.75 0.86", "O -1.77 -0.85 0.18", "Zr -1.65 0.54 1.91", "Zr 2.28 0.00 -1.57", "O -2.58 1.55 0.07", "O 2.65 1.45 -0.04", "Zr -0.94 -2.70 -1.05", "Zr 1.65 -2.26 1.23", "Zr -1.01 2.71 -0.99", "O -1.56 -1.14 -2.41", "O 3.18 -1.07 0.18", "O -0.13 -3.25 0.89", "Zr -3.17 0.05 -1.44", "Zr 1.57 3.04 1.20", "O -2.01 1.58 -2.60", "O 1.31 -0.63 -3.36", "Zr -0.47 0.40 -3.64", "O 2.21 1.55 2.59", "O -0.64 1.15 3.57", "O 0.77 3.66 -0.71", "O -2.49 -1.09 2.88", "Zr 1.14 0.02 3.83", "O 2.67 -1.14 2.83", "Zr 3.82 0.43 1.62", "O 3.13 1.56 -2.67", "Zr -3.64 -2.19 1.24", "O -2.48 -3.68 0.00", "O -3.08 1.66 2.75", "O 0.29 -4.12 -1.73"], "highest_saddle": ["Ga 0.00 0.00 0.00", "O -0.78 0.64 -1.42", "O 1.73 0.27 0.23", "O -1.12 -0.42 1.33", "O -0.13 -1.86 -0.45", "Zr 0.70 -1.70 1.78", "Zr -2.19 -1.17 -0.81", "Zr 1.26 1.89 -1.36", "O -0.52 2.16 2.10", "O -0.09 3.14 -0.49", "O 1.30 -0.04 2.91", "O 2.12 0.12 -2.39", "Zr -2.36 1.23 1.95", "O 2.13 -2.56 0.55", "O -3.44 0.11 0.26", "Zr 3.34 -0.99 -0.75", "O 2.27 2.72 0.43", "Zr 2.90 1.22 1.95", "O -0.56 -3.10 2.22", "O -3.04 0.00 -2.39", "Zr -1.47 1.19 -3.41", "O 0.32 2.33 -3.13", "Zr 1.04 -3.62 -1.16", "O -2.97 -2.60 0.47", "O -2.97 2.65 0.48", "O -0.26 -0.32 -4.04", "Zr 0.64 3.79 1.45", "O 2.60 -2.45 -2.12", "O 3.98 -0.36 1.18", "O -1.58 0.56 3.85", "O 0.28 -2.94 -3.05", "O -2.61 -2.55 -2.19", "O -2.53 2.72 -2.15", "Zr 1.47 -1.42 -3.79", "Zr 0.18 1.59 4.11", "O 1.76 2.71 3.09"]}, "warnings_in_any_run_including_those_set_aside": {"cutoff_below_recommended": "The cutoff of 420 eV is below the recommended 500 eV.", "changed_orbitals": "An atom's p, d or f electrons moved to other orbitals or atoms between two SCF runs.", "neb_end_point": "The first end point is at least 0.411 eV higher than another geometry on the same side of the energy maximum, so the barrier from this end point is underestimated.", "lost_moment": "An atom or the cell lost its initial magnetic moment."}, "run_times": ["a first look at one charge, with several r²SCAN relaxations side by side, in our DFT code (97 atoms): 194 s on 16 vCPUs (AMD EPYC).", "a stretch of the search, which is many r²SCAN relaxations and elastic bands, in our DFT code, 3 runs (97 to 241 atoms): 2,341 to 6,569 s each on 16 vCPUs (AMD EPYC, Intel Xeon).", "r²SCAN single point, in our DFT code, 2 runs (97 atoms): 25 to 32 s each on 16 vCPUs (AMD EPYC).", "r²SCAN single point, at the higher cutoff and on the finer mesh, in our DFT code, 4 runs (241 atoms): 61 to 73 s each on 16 vCPUs (AMD EPYC).", "relaxations in r²SCAN and then in HSE06, in our DFT code (97 atoms): 96 s on 16 vCPUs (AMD EPYC).", "elastic bands in r²SCAN and then in HSE06, with their ends' relaxations, in our DFT code, 3 runs (97 atoms): 469 to 519 s each on 16 vCPUs (AMD EPYC).", "HSE06 single point, in our DFT code (97 atoms): 62 s on 16 vCPUs (AMD EPYC).", "r²SCAN single points that test a closed shell against spin-polarised states, in our DFT code, 3 runs (97 to 241 atoms): 67 to 183 s each on 16 vCPUs (AMD EPYC)."]}